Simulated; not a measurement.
{"reaction": "Mo(OtBu)4 → Mo(OtBu)3 + OtBu", "what": "Loss of OtBu from tetrakis(tert-butoxo)molybdenum as a radical, in the gas", "ligands": {"OtBu": "tert-butoxo"}, "about": "Each species is calculated as one uncharged molecule in vacuum, in its lowest form found, whatever its form in a real solid, liquid or vapour. Molecules are chosen to fill series, and some have never been made.", "series": ["Loss of OtBu from M(OtBu)4 as a radical, in the gas", "Loss of X from MoX4 as a radical, in the gas", "Loss of OtBu from Mo(OtBu)ₙ as a radical, in the gas"], "method": {"program": "The DFT code, in Gaussian basis sets, with all electrons and scalar relativity (X2C).", "structures": "Shapes, conformers and spins were searched with the learned potential OrbMol-v2. The lowest few of each spin were then relaxed in PBE0-D3(BJ), which also gave the harmonic vibrations. That used x2c-TZVPPall on C and H, and the energies' basis on other atoms.", "energies": "Single points on those structures, each with a search for lower electronic states, in x2c-TZVPPall (quadruple zeta from K on) with added diffuse functions, and with no counterpoise correction. Open shells are unrestricted, and so is a singlet where that lowers it. Each species has the spin that is lowest in ωB97M-V, which is the main method. ωB97M(2) is a double hybrid. Its second-order term can fail badly for a partly filled d shell, above all in the first row.", "thermal_terms": "An ideal gas at 1 bar, of rigid rotors with PBE0-D3(BJ)'s unscaled harmonic vibrations. The entropy of modes under about 100 cm⁻¹ is damped by Grimme's formula. Only one conformer counts, so entropies and free energies of floppy molecules are rough. All the methods share these terms, and the spin–orbit shift.", "charges_and_bond_orders": "Intrinsic charges and spin populations come from the DFT code's own form of intrinsic atomic orbitals, and bond orders are Wiberg–Mayer indices in similar orbitals.", "spin_orbit_coupling": "Its shift is that of self-consistent two-component PBE0, in a triple-zeta basis with spin–orbit core potentials on heavy atoms. A light degenerate radical has its first-order lowering instead, and a free F, Cl or Br atom has its hydride's shift plus that lowering (an atom's from the DFT code's built-in PBE atom)."}, "check_against_measurements": "This reaction counts as unchecked, as the check had too few cases like it. On 30 measured transition metals' bond enthalpies (nearly all to F, Cl or methyl, and none of them to Zr or Hf), ωB97M-V is off by a mean of 18 kJ/mol (4.8%), and passes the marks that were set beforehand.", "check_of_the_search": "Of 139 random reactions that were searched again, with 2.5 times the effort and other random starts, 0 of 263 species and 2 of 32 saddles came out over 4 kJ/mol lower. The largest fall in a barrier was 41 kJ/mol (13%). The reaction enthalpies moved by a mean of 0.1 kJ/mol (0.04%). That leaves out 1 whose repeat hadn't ended.", "doubts": ["Some of these results are doubtful; see the notes after them."], "products_less_reactants": {"enthalpy_at_298_K_kJ_per_mol": {"ωB97M-V": 319.6, "PBE0-D3(BJ)": 298.5, "r²SCAN-D4": 316.3, "ωB97M(2)": 345.5}, "agreement": "The 4 values agree on its sign. They span 47 kJ/mol, or 15% of ωB97M-V's.", "its_parts_kJ_per_mol": {"ωB97M-V electronic energy": 331.0, "spin–orbit shift": -0.7, "PBE0-D3(BJ) zero-point energy": -12.3, "heating to 298 K": 1.6}, "PBE0-D3(BJ)_entropy_at_298_K_J_per_mol_K": 203, "ωB97M-V_Gibbs_energy_at_1_bar_kJ_per_mol": {"298 K": 259, "500 K": 216, "700 K": 173}, "D3(BJ)_dispersion's_part_of_PBE0's_value_kJ_per_mol": 26.7}, "the_broken_bond_in_PBE0-D3(BJ)": {"ligand": "OtBu", "distances_Å": {"Mo–O": 1.855}, "bond_order": 0.97, "relaxed_force_constant_N_per_m": 371, "ligand's_intrinsic_charge_e": -0.32, "ligand's_Bader_charge_e": -0.53, "electronic_energy_to_part_the_unrelaxed_fragments_kJ_per_mol": 436, "their_relaxation_afterwards_kJ_per_mol": {"the rest": -122, "the ligand": -5}}, "ceilings_on_the_rate": {"method": "A rough ceiling, as no path was searched: the equilibrium constant, times the rate at which the two products would rejoin if every collision of hard spheres 5 Å across did so, and at most kT/h. A barrier to rejoining, a change of spin or the need to line up makes the real rate lower, perhaps by powers of ten. It's the forward rate alone, in the high-pressure limit, so a small molecule at a reactor's pressure can be far slower, and a surface far faster. The rates aren't checked against measurements, and an error of 10 kJ/mol changes one 8-fold at 300 °C. The methods share their entropies, whose error can be tenfold too, and isn't in the spread.", "200 °C": {"log10_of_the_rate_per_s": {"ωB97M-V": -14.8, "PBE0-D3(BJ)": -12.4, "r²SCAN-D4": -14.4, "ωB97M(2)": -17.6}, "spread_across_methods_in_powers_of_ten": 5.2, "in_ωB97M-V": {"set_by": "the products' parting", "ΔH_kJ_per_mol": 318, "log10_of_the_prefactor_of_exp(−ΔH/RT)_per_s": 20.4}}, "300 °C": {"log10_of_the_rate_per_s": {"ωB97M-V": -8.6, "PBE0-D3(BJ)": -6.6, "r²SCAN-D4": -8.3, "ωB97M(2)": -10.9}, "spread_across_methods_in_powers_of_ten": 4.3, "in_ωB97M-V": {"set_by": "the products' parting", "ΔH_kJ_per_mol": 317, "log10_of_the_prefactor_of_exp(−ΔH/RT)_per_s": 20.3}}, "400 °C": {"log10_of_the_rate_per_s": {"ωB97M-V": -4.2, "PBE0-D3(BJ)": -2.6, "r²SCAN-D4": -4.0, "ωB97M(2)": -6.2}, "spread_across_methods_in_powers_of_ten": 3.7, "in_ωB97M-V": {"set_by": "the products' parting", "ΔH_kJ_per_mol": 316, "log10_of_the_prefactor_of_exp(−ΔH/RT)_per_s": 20.3}}}, "species": [{"species": "Mo(OtBu)4", "name": "tetrakis(tert-butoxo)molybdenum", "formula": "C16H36MoO4", "spin": "singlet", "spins_tried": ["singlet", "triplet"], "electronic_energies_of_other_low_spins_over_this_one_kJ_per_mol": {"triplet": {"ωB97M-V": 3.7, "PBE0-D3(BJ)": -6.1, "r²SCAN-D4": -3.0, "ωB97M(2)": 15.2}}, "starts_relaxed": {"by the learned potential": 98, "by DFT, until clearly higher": 5}, "in_PBE0-D3(BJ)": {"bonds_to_the_centre": [{"ligand": "OtBu", "count": 4, "distances_Å": {"Mo–O": 1.855}, "bond_order": 0.97, "relaxed_force_constant_N_per_m": 371, "ligand's_intrinsic_charge_e": -0.32}], "angles_degrees": {"O–Mo–O": [95, 96, 144]}, "centre's_charge_e": {"intrinsic": 1.27, "Bader": 2.13}, "dipole_moment_D": 0.09, "highest_filled_level_eV": -4.63, "orbital_gap_eV": 3.87, "zero_point_energy_kJ_per_mol": 1320.9, "entropy_at_298_K_J_per_mol_K": 768, "strongest_harmonic_infrared_bands_[cm⁻¹,km/mol]": [[605, 254], [994, 778], [1002, 409], [1210, 622], [3136, 376]], "atoms_Å": "Mo 0.000 0.000 0.000; C -3.372 1.360 0.485; C -2.383 1.850 -0.561; C -3.085 2.136 -1.878; C -1.639 3.081 -0.068; O -1.457 0.805 -0.818; H -3.874 0.457 0.136; H -2.847 1.123 1.413; H -4.125 2.122 0.697; H -2.363 2.458 -2.629; H -3.583 1.235 -2.242; H -3.832 2.922 -1.755; H -1.102 2.858 0.856; H -2.337 3.898 0.127; H -0.913 3.412 -0.811; C 1.402 2.541 -2.618; C 2.004 1.325 -1.930; C 3.452 1.580 -1.542; C 1.894 0.101 -2.824; O 1.285 1.119 -0.726; H 1.460 3.411 -1.962; H 1.936 2.767 -3.543; H 0.354 2.356 -2.858; H 3.516 2.439 -0.873; H 4.062 1.779 -2.425; H 3.860 0.711 -1.023; H 2.460 0.252 -3.745; H 2.288 -0.781 -2.316; H 0.852 -0.089 -3.087; C -1.301 -3.966 0.257; C -0.338 -3.025 -0.450; C -0.482 -3.138 -1.959; C 1.095 -3.298 -0.021; O -0.707 -1.710 -0.065; H -1.088 -5.004 -0.004; H -1.214 -3.854 1.339; H -2.328 -3.737 -0.030; H 0.197 -2.440 -2.453; H -1.502 -2.896 -2.259; H -0.247 -4.149 -2.297; H 1.777 -2.595 -0.506; H 1.202 -3.181 1.058; H 1.392 -4.312 -0.296; C 1.893 -0.476 3.724; C 0.590 -0.157 3.010; C 0.109 1.241 3.367; C -0.474 -1.193 3.337; O 0.878 -0.203 1.621; H 2.250 -1.465 3.432; H 2.656 0.257 3.460; H 1.754 -0.463 4.807; H -0.074 1.325 4.440; H -0.820 1.465 2.840; H 0.856 1.982 3.080; H -0.706 -1.182 4.404; H -0.129 -2.192 3.067; H -1.391 -0.989 2.780"}}, {"species": "Mo(OtBu)3", "name": "tris(tert-butoxo)molybdenum", "formula": "C12H27MoO3", "spin": "quartet", "⟨S²⟩_in_ωB97M-V": 3.758, "spins_tried": ["doublet", "quartet"], "electronic_energies_of_other_low_spins_over_this_one_kJ_per_mol": {"doublet": {"ωB97M-V": 34.5, "PBE0-D3(BJ)": 52.8, "r²SCAN-D4": 43.7, "ωB97M(2)": 25.5}}, "starts_relaxed": {"by the learned potential": 98, "by DFT, until clearly higher": 4}, "in_PBE0-D3(BJ)": {"bonds_to_the_centre": [{"ligand": "OtBu", "count": 3, "distances_Å": {"Mo–O": 1.889}, "bond_order": 0.89, "relaxed_force_constant_N_per_m": 361, "ligand's_intrinsic_charge_e": -0.41}], "angles_degrees": {"O–Mo–O": [120]}, "centre's_charge_e": {"intrinsic": 1.23, "Bader": 1.78}, "centre's_intrinsic_spin_population": 2.88, "dipole_moment_D": 2.6, "highest_filled_level_eV": -5.5, "orbital_gap_eV": 4.39, "zero_point_energy_kJ_per_mol": 987.4, "entropy_at_298_K_J_per_mol_K": 649, "strongest_harmonic_infrared_bands_[cm⁻¹,km/mol]": [[615, 205], [981, 679], [1207, 328], [1386, 121], [3132, 176]], "atoms_Å": "Mo 0.000 0.000 0.000; C -0.494 -2.930 2.452; C -0.812 -1.447 2.575; C 0.340 -0.709 3.243; C -2.099 -1.237 3.358; O -1.037 -0.942 1.267; H -0.354 -3.385 3.435; H 0.420 -3.075 1.871; H -1.308 -3.446 1.941; H 0.507 -1.083 4.255; H 0.121 0.359 3.307; H 1.266 -0.842 2.677; H -2.334 -0.173 3.417; H -2.009 -1.631 4.372; H -2.926 -1.743 2.858; C 0.776 4.041 -0.502; C 0.599 2.952 0.546; C 1.955 2.483 1.055; C -0.260 3.449 1.699; O -0.095 1.885 -0.083; H 1.279 4.913 -0.079; H 1.369 3.666 -1.337; H -0.197 4.351 -0.885; H 1.837 1.688 1.796; H 2.499 3.304 1.526; H 2.561 2.103 0.230; H -1.242 3.750 1.331; H -0.400 2.656 2.437; H 0.204 4.304 2.196; C 2.397 -2.748 -1.974; C 2.398 -1.376 -1.317; C 3.167 -0.374 -2.166; C 2.997 -1.461 0.080; O 1.046 -0.948 -1.255; H 1.939 -2.689 -2.962; H 3.413 -3.132 -2.082; H 1.821 -3.453 -1.371; H 2.710 -0.295 -3.154; H 3.146 0.613 -1.700; H 4.209 -0.677 -2.286; H 4.033 -1.805 0.040; H 2.987 -0.481 0.566; H 2.430 -2.162 0.697"}}, {"species": "OtBu", "name": "tert-butoxyl radical", "formula": "C4H9O", "smiles": "CC(C)(C)[O]", "spin": "doublet", "⟨S²⟩_in_ωB97M-V": 0.754}], "notes_on_the_results": {"doubts": ["The methods disagree on the spin of Mo(OtBu)4: the triplet is lower in PBE0-D3(BJ) and r²SCAN-D4. Every value is for the singlet."]}, "run_times": ["search over shapes, conformers and spins, with the learned potential OrbMol-v2, 3 runs (14 to 57 atoms): 17 to 1,915 s each on 4 vCPUs (AMD EPYC, Intel Xeon).", "PBE0-D3(BJ) relaxations and vibrations, in the DFT code (57 atoms): 5,426 s on 32 vCPUs (AMD EPYC).", "single points in four functionals, with PBE0's charges and bond orders, in the DFT code, 2 runs (57 atoms): 1,064 to 2,363 s each on 32 vCPUs (AMD EPYC, Intel Xeon).", "PBE0-D3(BJ) relaxations and vibrations, in the DFT code (43 atoms): 4,468 s on 16 vCPUs (AMD EPYC).", "single points in four functionals, with PBE0's charges and bond orders, in the DFT code, 2 runs (43 atoms): 403 to 570 s each on 16 vCPUs (AMD EPYC).", "PBE0-D3(BJ) relaxations and vibrations, in the DFT code (14 atoms): 50 s on 4 vCPUs (AMD EPYC).", "single points in four functionals, with PBE0's charges and bond orders, in the DFT code (14 atoms): 85 s on 4 vCPUs (AMD EPYC).", "PBE0 single points without and with spin–orbit coupling, in the DFT code, 2 runs (43 to 57 atoms): 168 to 195 s each on 16 vCPUs (AMD EPYC).", "PBE0 single points without and with spin–orbit coupling, in the DFT code (14 atoms): 50 s on 4 vCPUs (AMD EPYC).", "PBE0-D3(BJ) single points of the two unrelaxed fragments, in the DFT code (43 atoms): 42 s on 16 vCPUs (AMD EPYC)."]}